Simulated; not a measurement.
{"formula": "K2Mg(CO3)2", "space_group": "R-3m", "property": "Bader charges", "method": {"name": "r²SCAN, with Bader's analysis of the density", "program": "our DFT code", "known_error": "In our tests on over 100 crystals, our DFT code's and VASP's mean charges of an element differed by 0.01 e in the median, and by about 0.3 e at most, in perchlorates, where our DFT code's match a calculation with all the electrons."}, "notes": ["A Bader charge is not an oxidation state: in a salt it's usually smaller, and in an alloy it also counts how the atoms share the space.", "Our own script averages the atoms' charges, and gives any maximum of the density on a bond between two like atoms of a non-metal or metalloid to those atoms.", "The remaining notes are on the crystal's structure and ground state.", "The gap in r²SCAN is typically 20 to 30% too narrow, by our tests."], "values": {"mean_charges_e": {"K": 0.86, "Mg": 1.8, "C": 2.36, "O": -1.37}, "mean_basin_volumes_Å3": {"K": 17.0, "Mg": 4.7, "C": 3.2, "O": 14.4}}, "structure": {"cell": {"a": 5.154, "c": 17.184}, "sites": [["K", "6c", 0, 0, 0.2103], ["Mg", "3a", 0, 0, 0], ["C", "6c", 0, 0, 0.404], ["O", "18h", 0.1443, 0.8557, 0.5947]], "relaxed_in": "r²SCAN", "starting_structure": "a calculated one from the Materials Project"}, "ground_state": {"method": "r²SCAN", "program": "our DFT code", "energy_above_hull_meV_per_atom": 0, "magnetic_order": "none"}, "run_times": {"this_property": ["Our DFT code, r²SCAN single point with Bader charges (11 atoms, 320 k-points): 11 s on 4 vCPUs (AMD EPYC)."]}}